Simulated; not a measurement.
{"formula": "NbNiTeSe", "space_group": "Pmna", "property": "optical response and colour of a metal", "method": {"name": "r²SCAN+rVV10", "program": "dft", "known_error": "In our tests on 21 metals, its reflectance near 633 nm missed the measured one by 4 percentage points in the median, but by 19 to 28 in copper, TiN and AuAl₂, and in an earlier test by 38 in VN."}, "notes": ["The spectrum is that of independent particles, without local fields or spin–orbit coupling. The free electrons' damping isn't calculated, but taken as 0.1 eV. The transitions between bands are smeared by 0.1 eV, and their lifetimes, which would smooth peaks and dips, are left out.", "A reflectance is a flat surface's at normal incidence, and the colour is that of its mirror reflection in daylight. They and ε are means over polarisations. The film is free-standing and has that mean ε, and the sunlight is AM1.5G. The sphere is far smaller than the wavelength, and a value for a range is a mean over photon energy.", "Local fields would change ε most for light polarised perpendicular to its layers.", "The lowest plasmon is taken as the first energy at which ε₁ rises through zero with an ε₂ under 2, or under 5 if that zero is sharp. The strongest peak of energy loss can lie far higher. Over 8 eV ε₁ often grazes zero, so the plasmon can be many eV wide, and another zero could have counted. Its energy hasn't been tested against measurement."], "structure": {"cell": {"a": 7.826, "b": 6.899, "c": 6.231}, "sites": [["Ni", "4h", 0, 0.1234, 0.1449], ["Nb", "4e", 0.2973, 0, 0], ["Te", "4h", 0, 0.2406, 0.7522], ["Se", "4g", 0.25, 0.3009, 0.25]], "relaxed_in": "r²SCAN+rVV10", "starting_structure": "a calculated one, made by putting other elements into a structure from the Materials Project or the Crystallography Open Database and relaxing it with the learned potential PET-OMat"}, "values": {"unscreened_plasma_energy_of_free_electrons_eV": 1.93, "least_unscreened_plasma_energy_over_polarisations_eV": 1.25, "polarisation_of_plasmon_and_onset": "along c", "lowest_plasmon_eV": 19.61, "interband_onset_eV": null, "reflectance_percent": {"450 nm": 40, "550 nm": 43, "633 nm": 41, "650 nm": 41}, "permittivity_at_633_nm": {"ε1": 9.2, "ε2": 15}, "interband_ε2": {"0.5 eV": 29, "0.75 eV": 13, "1 eV": 12, "1.25 eV": 13, "1.5 eV": 13, "2 eV": 15, "3 eV": 12, "5 eV": 7.4}, "colour_CIELAB": {"L*": 71, "a*": -1, "b*": 2, "C*": 3}, "sunlight_absorbed_by_an_opaque_piece_percent": 57, "daylight_through_a_10_nm_film_percent": 31, "width_of_hyperbolic_range_eV": 0.0, "absorption_of_a_small_sphere_in_water_um2_per_um3": {"400 to 700 nm": 11, "700 to 1350 nm": 5.0}, "mean_interband_ε2_from_800_to_2500_nm": 14}, "ground_state": {"method": "r²SCAN+rVV10", "program": "dft", "energy_above_hull_meV_per_atom": 38, "magnetic_order": "none"}, "notes_on_the_results": {"notes": ["The free electrons' plasma energy is 1.93 eV (1.3 along a, 1.3 along b and 2.8 along c). The plasmon is given for light polarised along c, where the crystal conducts best. That polarisation's ε₁ first rises through zero at 0.91 eV, but with an ε₂ of 15 that is too damped to count as a plasmon. The lowest zero that is sharp, or has little loss, is the plasmon at 19.61 eV.", "Up to 8 eV, the mean ε₂ of the transitions between bands has local peaks of 15 at 2.0 eV and 9.2 at 6.0 eV. For light polarised along c, the ε₂ of the transitions between bands is already over 1 at 0.3 eV, the lowest energy that is looked at, so no onset is given. A clear window, in which it stays under 1 just above the plasmon, is looked for only where the plasmon lies under 5 eV.", "At 633 nm, by axis, ε is 9.8 + 26i along a, 8.5 + 3.7i along b and 9.5 + 16i along c. Depending on the polarisation, it reflects 53% along a, 27% along b and 44% along c, a contrast of 27 points by the unrounded values.", "The absorption of a small sphere of it in water has no strong, clear peak between 0.5 and 5 eV, but rises to 40 μm² per μm³ by 5 eV. The sphere's plasmon needs ε₁ near −3.5 and a small ε₂.", "From 3.69 eV to 4.56 eV, ε₁ is negative for one polarisation and positive for another, and that is the widest of several such stretches. But to count as hyperbolic it has to be larger in size than ε₂ in both, and no such range is 0.05 eV wide. Within that stretch it comes nearest at 4.00 eV, where ε is −1.1 + 8.8i along a, 5.4 + 7.6i along b and 0.73 + 9.4i along c."]}, "run_times": {"this_property": ["r²SCAN+rVV10 single point with independent-particle optics (16 atoms, 200 k-points, 100-point k-mesh for the optics, 264 bands, k·p interpolation between the k-points): 1.8 min on 16 vCPUs (Intel Xeon)."]}}